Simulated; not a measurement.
{"reaction": "BiFCl2 → BiCl2 + F", "what": "Loss of F from dichlorofluorobismuth as a radical, in the gas", "about": "Each species is calculated as one uncharged molecule in vacuum, in its lowest form found, whatever its form in a real solid, liquid or vapour. Molecules are chosen to fill series, and some have never been made.", "series": ["Loss of F from MFCl2 as a radical, in the gas", "Loss of X from BiCl2X as a radical, in the gas", "Loss of F from BiFZ2 as a radical, in the gas"], "method": {"program": "The DFT code, in Gaussian basis sets, with all electrons and scalar relativity (X2C).", "structures": "Shapes, conformers and spins were searched with the learned potential OrbMol-v2. The lowest few of each spin were then relaxed in PBE0-D3(BJ), which also gave the harmonic vibrations. That used x2c-TZVPPall on C and H, and the energies' basis on other atoms.", "energies": "Single points on those structures, each with a search for lower electronic states, in x2c-TZVPPall (quadruple zeta from K on) with added diffuse functions, and with no counterpoise correction. Open shells are unrestricted, and so is a singlet where that lowers it. Each species has the spin that is lowest in ωB97M-V, which is the main method. ωB97M(2) is a double hybrid.", "CCSD(T)": "On restricted Hartree–Fock orbitals, in x2c-TZVPPall, plus MP2's change on going to x2c-QZVPPall with added diffuse functions. Hf to Hg instead have cc-pwCVTZ-PP and cc-pwCVQZ-PP, with core potentials. The valence is correlated, with any shells just under it, and the rest is frozen. It isn't extrapolated to a complete basis.", "thermal_terms": "An ideal gas at 1 bar, of rigid rotors with PBE0-D3(BJ)'s unscaled harmonic vibrations. The entropy of modes under about 100 cm⁻¹ is damped by Grimme's formula. Only one conformer counts, so entropies and free energies of floppy molecules are rough. All the methods share these terms, and the spin–orbit shift.", "charges_and_bond_orders": "Intrinsic charges and spin populations come from the DFT code's own form of intrinsic atomic orbitals, and bond orders are Wiberg–Mayer indices in similar orbitals.", "spin_orbit_coupling": "Its shift is that of self-consistent two-component PBE0, in a triple-zeta basis with spin–orbit core potentials on heavy atoms. A light degenerate radical has its first-order lowering instead, and a free F, Cl or Br atom has its hydride's shift plus that lowering (an atom's from the DFT code's built-in PBE atom)."}, "check_against_measurements": "This reaction counts as unchecked, as the check had too few cases like it. On 36 measured main-group bond enthalpies (nearly all to H, halogens or alkyls, and none of them to Ga or In), ωB97M-V is off by a mean of 10 kJ/mol (3.1%), and passes the marks that were set beforehand.", "check_of_the_search": "Of 139 random reactions that were searched again, with 2.5 times the effort and other random starts, 0 of 263 species and 2 of 32 saddles came out over 4 kJ/mol lower. The largest fall in a barrier was 41 kJ/mol (13%). The reaction enthalpies moved by a mean of 0.1 kJ/mol (0.04%). That leaves out 1 whose repeat hadn't ended.", "products_less_reactants": {"enthalpy_at_298_K_kJ_per_mol": {"ωB97M-V": 398.4, "PBE0-D3(BJ)": 391.9, "r²SCAN-D4": 407.5, "ωB97M(2)": 402.4, "CCSD(T)": 397.0}, "agreement": "The 5 values agree on its sign. They span 16 kJ/mol, or 4% of ωB97M-V's.", "its_parts_kJ_per_mol": {"ωB97M-V electronic energy": 426.5, "spin–orbit shift": -25.6, "PBE0-D3(BJ) zero-point energy": -5.2, "heating to 298 K": 2.6}, "PBE0-D3(BJ)_entropy_at_298_K_J_per_mol_K": 130, "ωB97M-V_Gibbs_energy_at_1_bar_kJ_per_mol": {"298 K": 359, "500 K": 333, "700 K": 306}, "D3(BJ)_dispersion's_part_of_PBE0's_value_kJ_per_mol": 2.4}, "the_broken_bond_in_PBE0-D3(BJ)": {"ligand": "F", "distances_Å": {"Bi–F": 1.997}, "bond_order": 0.62, "relaxed_force_constant_N_per_m": 335, "ligand's_intrinsic_charge_e": -0.59, "ligand's_Bader_charge_e": -0.69, "electronic_energy_to_part_the_unrelaxed_fragments_kJ_per_mol": 419, "their_relaxation_afterwards_kJ_per_mol": {"the rest": 0, "the ligand": 0}}, "ceilings_on_the_rate": {"method": "A rough ceiling, as no path was searched: the equilibrium constant, times the rate at which the two products would rejoin if every collision of hard spheres 5 Å across did so, and at most kT/h. A barrier to rejoining, a change of spin or the need to line up makes the real rate lower, perhaps by powers of ten. It's the forward rate alone, in the high-pressure limit, so a small molecule at a reactor's pressure can be far slower, and a surface far faster. The rates aren't checked against measurements, and an error of 10 kJ/mol changes one 8-fold at 300 °C. The methods share their entropies, whose error can be tenfold too, and isn't in the spread.", "200 °C": {"log10_of_the_rate_per_s": {"ωB97M-V": -27.2, "PBE0-D3(BJ)": -26.5, "r²SCAN-D4": -28.2, "ωB97M(2)": -27.6, "CCSD(T)": -27.0}, "spread_across_methods_in_powers_of_ten": 1.7, "in_ωB97M-V": {"set_by": "the products' parting", "ΔH_kJ_per_mol": 398, "log10_of_the_prefactor_of_exp(−ΔH/RT)_per_s": 16.8}}, "300 °C": {"log10_of_the_rate_per_s": {"ωB97M-V": -19.5, "PBE0-D3(BJ)": -18.9, "r²SCAN-D4": -20.4, "ωB97M(2)": -19.9, "CCSD(T)": -19.4}, "spread_across_methods_in_powers_of_ten": 1.4, "in_ωB97M-V": {"set_by": "the products' parting", "ΔH_kJ_per_mol": 398, "log10_of_the_prefactor_of_exp(−ΔH/RT)_per_s": 16.8}}, "400 °C": {"log10_of_the_rate_per_s": {"ωB97M-V": -14.1, "PBE0-D3(BJ)": -13.7, "r²SCAN-D4": -14.9, "ωB97M(2)": -14.5, "CCSD(T)": -14.0}, "spread_across_methods_in_powers_of_ten": 1.2, "in_ωB97M-V": {"set_by": "the products' parting", "ΔH_kJ_per_mol": 398, "log10_of_the_prefactor_of_exp(−ΔH/RT)_per_s": 16.7}}}, "species": [{"species": "BiFCl2", "name": "dichlorofluorobismuth", "formula": "BiCl2F", "spin": "singlet", "starts_relaxed": {"by the learned potential": 16, "by DFT, until clearly higher": 3}, "in_PBE0-D3(BJ)": {"bonds_to_the_centre": [{"ligand": "F", "count": 1, "distances_Å": {"Bi–F": 1.997}, "bond_order": 0.62, "relaxed_force_constant_N_per_m": 335, "ligand's_intrinsic_charge_e": -0.59}, {"ligand": "Cl", "count": 2, "distances_Å": {"Bi–Cl": 2.416}, "bond_order": 0.87, "relaxed_force_constant_N_per_m": 205, "ligand's_intrinsic_charge_e": -0.38}], "angles_degrees": {"Cl–Bi–Cl": [98], "Cl–Bi–F": [96]}, "centre's_charge_e": {"intrinsic": 1.36, "Bader": 1.74}, "dipole_moment_D": 4.16, "highest_filled_level_eV": -9.05, "orbital_gap_eV": 6.92, "zero_point_energy_kJ_per_mol": 9.9, "entropy_at_298_K_J_per_mol_K": 347, "strongest_harmonic_infrared_bands_[cm⁻¹,km/mol]": [[140, 4], [148, 7], [333, 79], [350, 36], [575, 85]], "atoms_Å": "Bi 0.000 0.000 0.000; F 1.678 -1.010 -0.389; Cl 1.059 2.151 0.296; Cl -0.154 -0.633 2.327"}}, {"species": "BiCl2", "name": "bismuth dichloride", "formula": "BiCl2", "spin": "doublet", "⟨S²⟩_in_ωB97M-V": 0.753, "starts_relaxed": {"by the learned potential": 8, "by DFT, until clearly higher": 3}, "in_PBE0-D3(BJ)": {"bonds_to_the_centre": [{"ligand": "Cl", "count": 2, "distances_Å": {"Bi–Cl": 2.427}, "bond_order": 0.91, "relaxed_force_constant_N_per_m": 201, "ligand's_intrinsic_charge_e": -0.38}], "angles_degrees": {"Cl–Bi–Cl": [99]}, "centre's_charge_e": {"intrinsic": 0.76, "Bader": 1.06}, "centre's_intrinsic_spin_population": 0.92, "dipole_moment_D": 3.56, "highest_filled_level_eV": -6.25, "orbital_gap_eV": 2.89, "zero_point_energy_kJ_per_mol": 4.7, "entropy_at_298_K_J_per_mol_K": 319, "strongest_harmonic_infrared_bands_[cm⁻¹,km/mol]": [[106, 2], [327, 71], [347, 27]], "atoms_Å": "Bi 0.000 0.000 0.000; Cl 1.203 -1.969 0.754; Cl -2.207 -0.580 0.827"}}, {"species": "F", "name": "fluorine atom", "formula": "F", "smiles": "[F]", "spin": "doublet", "⟨S²⟩_in_ωB97M-V": 0.752}], "run_times": ["search over shapes, conformers and spins, with the learned potential OrbMol-v2, 2 runs (3 to 4 atoms): 9 to 34 s each on 4 vCPUs (AMD EPYC).", "PBE0-D3(BJ) relaxations and vibrations, in the DFT code, 3 runs (1 to 4 atoms): 4 to 240 s each on 4 vCPUs (AMD EPYC).", "single points in four functionals, with PBE0's charges and bond orders, in the DFT code, 3 runs (1 to 4 atoms): 3 to 64 s each on 4 vCPUs (AMD EPYC).", "PBE0 single points without and with spin–orbit coupling, in the DFT code, 3 runs (2 to 4 atoms): 3 to 20 s each on 4 vCPUs (AMD EPYC).", "CCSD(T) in a triple-zeta basis, and MP2 in a quadruple-zeta one, in the DFT code, 2 runs (3 to 4 atoms): 27 to 29 s each on 8 vCPUs (AMD EPYC).", "CCSD(T) in a triple-zeta basis, and MP2 in a quadruple-zeta one, in the DFT code (1 atoms): 4 s on 4 vCPUs (AMD EPYC).", "PBE0-D3(BJ) single points of the two unrelaxed fragments, in the DFT code (3 atoms): 9 s on 4 vCPUs (AMD EPYC)."]}